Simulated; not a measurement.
{"formula": "SrNiSn", "space_group": "P4/nmm", "property": "band gap", "method": {"name": "HSE06, without phonons or spin–orbit coupling", "program": "dft", "known_error": "In our tests HSE06 closed several narrow gaps, of up to 0.3 eV, and an optical one of 0.75 eV. A zero can also be false where the real crystal has a lower symmetry."}, "structure": {"origin_choice": 2, "cell": {"a": 4.569, "c": 7.207}, "sites": [["Sr", "2c", 0.25, 0.25, 0.3141], ["Ni", "2a", 0.75, 0.25, 0], ["Sn", "2c", 0.25, 0.25, 0.8275]], "relaxed_in": "r²SCAN", "starting_structure": "a calculated one from the Alexandria database"}, "values": {"band_gap_eV": 0.0, "band_gap_with_spin_orbit_eV": null}, "ground_state": {"method": "r²SCAN", "program": "dft", "energy_above_hull_meV_per_atom": 90, "band_gap_eV": 0.0, "band_gap_with_spin_orbit_eV": 0.0, "magnetic_order": "none"}, "notes_on_the_results": {"notes": ["HSE06 with spin–orbit coupling wasn't run, since so plain a metal would have no gap with it either.", "The remaining notes are on the crystal's structure and ground state.", "Another structure of this formula, one from OQMD in space group P2_1/c, lies 50 meV per atom below the crystal."]}, "run_times": {"this_property": ["HSE06 single point with band energies (6 atoms, 108 k-points, bands at 7 k-points): 17 s on 16 vCPUs (AMD EPYC)."]}}